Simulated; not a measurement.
{"formula": "ZnO", "space_group": "P3m1", "property": "Seebeck coefficient against doping and temperature", "of": {"carriers": "electrons"}, "method": {"name": "Boltzmann equation at a constant relaxation time, on HSE06's bands with spin–orbit coupling, as our own script fitted them to its levels and r²SCAN's", "program": "The DFT code and BoltzTraP2 26.3.1", "known_error": "In our only tests with gaps over 1 eV in r²SCAN, on three oxides and TiCoSb, whose gaps reach 2.2 eV, it fell short of all 14 measured coefficients, typically by a third. Our checks add no k-points between the lines that a note describes, so a value can occasionally be off by several times what they show, above all where many bands cross near an edge, as in a supercell."}, "notes": ["Each mass is that of one parabolic band with as many electrons and the same conductivity or Seebeck coefficient.", "The values without an axis are for grains of all orientations side by side.", "While one sign of carrier conducts, the coefficient depends on how the relaxation time changes with energy, and not on its length. The second set of values has scattering in proportion to the density of states, which in doped crystals missed measurements by more, nearly always falling short, and sometimes had the wrong sign.", "The highest power factor is sought among the dopings of 10¹⁷ to 10²¹ per cm³ that give the coefficient the carriers' own sign, and leave the Fermi level within 0.5 eV of the gap.", "Doping only moves the Fermi level in the static crystal's bands, which is crude at 10²¹ per cm³. Phonon drag and polarons are left out, and whether the crystal can be so doped or so heated isn't calculated.", "The remaining notes are on the crystal's structure and ground state.", "The gap of an oxide of Zn, Cd, In or tetravalent Sn in r²SCAN is often half the real one."], "caution": "Some of these results are doubtful; see the notes after them.", "structure": {"cell": {"a": 3.225, "c": 13.102}, "sites": [["Zn", "1a", 0, 0, 0], ["Zn", "1a", 0, 0, 0.3995], ["Zn", "1b", "1/3", "2/3", 0.1998], ["Zn", "1b", "1/3", "2/3", 0.5996], ["Zn", "1c", "2/3", "1/3", 0.7998], ["O", "1a", 0, 0, 0.2491], ["O", "1a", 0, 0, 0.8492], ["O", "1b", "1/3", "2/3", 0.0494], ["O", "1b", "1/3", "2/3", 0.4488], ["O", "1c", "2/3", "1/3", 0.649]], "relaxed_in": "r²SCAN", "starting_structure": "a calculated one from the Open Quantum Materials Database"}, "values": {"net_doping_per_cm3": [1e+18, 1e+19, 1e+20, 1e+21], "seebeck_coefficient_microvolt_per_K": {"300 K": [-314, -136, -36, null], "600 K": [-405, -214, -71, null], "900 K": [-459, -265, -103, null]}, "seebeck_coefficient_with_scattering_by_density_of_states_microvolt_per_K": {"300 K": [-269, -99, -19, null], "600 K": [-355, -168, -40, null], "900 K": [-406, -214, -62, null]}, "seebeck_coefficient_by_axis_microvolt_per_K": {"a": {"300 K": [-314, -137, -37, null], "600 K": [-405, -215, -72, null], "900 K": [-459, -266, -104, null]}, "c": {"300 K": [-314, -136, -36, null], "600 K": [-404, -214, -71, null], "900 K": [-459, -265, -101, null]}}, "conductivity_over_relaxation_time_1e18_per_ohm_m_s": {"300 K": [0.11, 1.1, 9.6, null], "600 K": [0.11, 1.0, 9.4, null], "900 K": [0.1, 1.0, 9.2, null]}, "conductivity_over_relaxation_time_by_axis_1e18_per_ohm_m_s": {"a": {"300 K": [0.11, 1.1, 9.5, null], "600 K": [0.11, 1.0, 9.4, null], "900 K": [0.1, 1.0, 9.2, null]}, "c": {"300 K": [0.11, 1.1, 9.7, null], "600 K": [0.11, 1.1, 9.5, null], "900 K": [0.1, 1.0, 9.2, null]}}, "fermi_level_above_the_conduction_band_bottom_eV": {"300 K": [-0.03, 0.06, 0.29, null], "600 K": [-0.11, 0.03, 0.28, null], "900 K": [-0.22, -0.03, 0.27, null]}, "conductivity_mass_in_electron_masses": {"300 K": [0.25, 0.26, 0.29, null], "600 K": [0.27, 0.27, 0.3, null], "900 K": [0.28, 0.28, 0.31, null]}, "seebeck_mass_in_electron_masses": {"300 K": [0.25, 0.25, 0.26, null], "600 K": [0.25, 0.25, 0.26, null], "900 K": [0.26, 0.26, 0.27, null]}, "highest_power_factor_over_relaxation_time_1e10_W_per_m_K2_s": {"300 K": 2.0, "600 K": 5.6, "900 K": 10}, "doping_at_that_power_factor_per_cm3": {"300 K": 1e+19, "600 K": 3e+19, "900 K": 6e+19}, "seebeck_coefficient_at_that_power_factor_microvolt_per_K": {"300 K": -134, "600 K": -135, "900 K": -137}, "gap_of_these_bands_eV": 2.44}, "ground_state": {"method": "r²SCAN", "program": "dft", "energy_above_hull_meV_per_atom": 6, "magnetic_order": "none"}, "notes_on_the_results": {"notes": ["The bands are r²SCAN's, corrected by a fit to HSE06's own levels at 47 k-points. Near the edges the fit misses a point that is left out of it by about 6 meV, on average.", "The bands have a gap of 2.44 eV, against a gap of 1.14 eV in r²SCAN with spin–orbit coupling.", "The sums count the calculated bands' states within 1.2 eV of the band edges, with BoltzTraP2's limit on the Fermi function's argument (fd._FD_XMAX) set to 60. For the second set, our script finds the mean squared velocity at each energy in bins of 0.005 meV, on up to eight randomly shifted k-meshes.", "BoltzTraP2 interpolated the bands from 247 k-points that symmetry leaves distinct, and misses further points near the edges by about 2 meV. The crystal's lattice planes lie up to 13.1 Å apart, so each k-point near a band edge was put on a line of 12 across the zone, at right angles to those planes. As a check, the sums were repeated with lines of half as many, and with a Fourier series that is smoother from one line to the next, each time with other random shifts. That changes the given tables of Seebeck coefficients and conductivities by 2% or less, with a coefficient's size taken as at least 86 μV/K and at most 500.", "A null Seebeck coefficient at one doping is where the Fermi level would lie over 0.5 eV beyond the gap, which wasn't calculated.", "The remaining notes are on the crystal's structure and ground state.", "The crystal lies 6 meV per atom above another structure of this formula, a measured one (COD 2300450) in space group P6_3mc."]}, "run_times": {"this_property": ["r²SCAN+SOC single point with band energies, 4 runs (10 atoms, 98 k-points): from 5 s (bands at 19 k-points) to 15 s (bands at 39 k-points) on 16 vCPUs, summing to 39 s.", "r²SCAN+SOC single point with band energies (10 atoms, 98 k-points, bands at 7 k-points): 29 s on 4 vCPUs (Intel Xeon).", "Gaussian-process model of a hybrid's correction to the bands, 3 runs: 1 to 2 s each on 4 vCPUs (AMD EPYC), summing to 4 s.", "HSE06+SOC single point with band energies, 2 runs (10 atoms, 36 k-points, light settings): 62 s (bands at 22 k-points) and 2.7 min (bands at 18 k-points) on 16 vCPUs.", "r²SCAN+SOC single point with band energies (10 atoms, 98 k-points, bands at 150 k-points): 52 s on 16 vCPUs (Intel Xeon).", "BoltzTraP2, band interpolation and Boltzmann transport, 3 runs (10 atoms, 28 bands): from 66 s (247 irreducible k-points) to 89 s (166 irreducible k-points) on 4 vCPUs (Intel Xeon), summing to 4.0 min.", "Together these used 1.7 vCPU-hours."]}}